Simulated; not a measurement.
{"formula": "BiClF2", "space_group": "Cmcm", "property": "refractive index and optical absorption", "method": {"name": "r²SCAN+rVV10 by independent particles, moved to HSE06's gap, without excitons, local fields, phonons or spin–orbit coupling", "program": "dft", "known_error": "In our tests on 54 crystals with direct gaps over 1.2 eV, it missed the refractive index measured below the gap by 3% on average, while Abbe numbers were about a quarter too high, and absorption near the edge was often only half the measured."}, "notes": ["If p, d or f levels of Bi form a band edge, spin–orbit coupling mixes them, which can brighten a weak or forbidden transition, though not one that parity forbids, and can shrink the spread between polarisations.", "The onsets share the error of HSE06's gap. In our tests on 56 compounds of Tl, Pb or Bi, HSE06 without spin–orbit coupling missed the measured gap by 0.5 eV on average, and was usually too wide.", "Coordinates of k are in the reciprocal axes of the conventional cell.", "The remaining notes are on the crystal's structure and ground state.", "Without spin–orbit coupling, the gap in r²SCAN+rVV10 of a compound of Pb, Bi or Po can be far wider than the real one, as it is in PbTe and Bi₂Te₃.", "With spin–orbit coupling a gap in r²SCAN+rVV10 is usually too narrow, so it needn't be nearer the real one than the gap without."], "caution": "Some of these results are doubtful; see the notes after them.", "values": {"refractive_index_at_long_wavelengths": 2.07, "electronic_permittivity": 4.3, "refractive_index_at_589_nm": 2.14, "refractive_index_at_589_nm_by_polarisation": {"along a": 2.11, "along b": 2.36, "along c": 1.92}, "birefringence_at_long_wavelengths": 0.374, "birefringence_at_589_nm": 0.442, "abbe_number": 23, "onset_of_direct_absorption_at_1_per_μm_eV": 4.7, "onset_above_band_gap_eV": 0.16, "onset_of_direct_absorption_at_10_per_μm_eV": 4.77, "direct_absorption_at_589_nm_per_μm": 0, "efficiency_of_an_ideal_solar_cell_0.5_μm_thick_by_direct_absorption_percent": 0.0}, "structure": {"cell": {"a": 3.867, "b": 9.882, "c": 7.103}, "sites": [["Bi", "4c", 0, 0.2577, 0.25], ["Cl", "4c", 0, 0.5469, 0.25], ["F", "8f", 0, 0.1762, 0.5661]], "relaxed_in": "r²SCAN+rVV10", "starting_structure": "a calculated one, made by putting other elements into a structure from the Materials Project or the Crystallography Open Database and relaxing it with the learned potential PET-OMat"}, "ground_state": {"method": "r²SCAN+rVV10", "program": "dft", "energy_above_hull_meV_per_atom": 14, "magnetic_order": "none"}, "notes_on_the_results": {"notes": ["Every transition is moved up by 0.56 eV, which makes the least direct gap 4.63 eV, as in HSE06. The band gap in HSE06 is 4.54 eV, and without phonons nothing is absorbed between the two.", "The transition across r²SCAN+rVV10's least direct gap, at a point near k = (0, 1, 0.08), is weak: its Kane energy 2|p|²/m is 0.08 eV, as a mean over polarisations (0.00 along a, 0.00 along b and 0.24 along c). The first transition at that point whose mean Kane energy is 1 eV or more lies 0.10 eV higher.", "Some polarisation reaches 1 per μm at 4.69 eV, and at 5.25 eV all of them do, a spread of 0.56 eV. By axis, it is first reached at 5.08 eV along a, 4.69 eV along b and 5.25 eV along c.", "Up to 12 eV, the mean ε₂, smoothed by 0.1 eV, has peaks of 6.2 at 6.0 eV, 6.1 at 7.4 eV and 2.5 at 11.7 eV.", "Spin–orbit coupling, which is left out, narrows the least direct gap by 0.78 eV, and may move the onsets by as much.", "The remaining notes are on the crystal's structure and ground state.", "The crystal's strongest bonds, judged by their lengths, formed layers before its relaxation, and now form a three-dimensional network."]}, "run_times": {"this_property": ["HSE06 single point with band energies (8 atoms, 48 k-points, bands at 4 k-points): 8 s on 16 vCPUs (AMD EPYC).", "r²SCAN+rVV10 single point with independent-particle optics (8 atoms, 120 k-points, 60-point k-mesh for the optics, 64 bands, k·p interpolation between the k-points): 53 s on 4 vCPUs (Intel Xeon).", "r²SCAN+rVV10 single point with independent-particle optics (8 atoms, 120 k-points, 1 k-point for the optics, 16 empty bands): 14 s on 4 vCPUs (Intel Xeon).", "Together these used 6.6 vCPU-minutes."]}}